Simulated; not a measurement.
{"property": "XPS core-level shifts at a defect", "host": "wurtzite GaN", "formula": "GaN", "space_group": "P6_3mc", "defect": "As on a site of N next to Li on a site of Ga", "symbol": "As_N–Li_Ga(-2)", "charge": -2, "series": ["Core-level shifts of As in wurtzite GaN", "Core-level shifts of Li in wurtzite GaN", "Core-level shifts of the host's atoms around a guest on a site of N next to Li on a site of Ga in wurtzite GaN"], "method": "Every value is calculated by DFT, and not measured, in the plane-wave PAW program VASP 6.6.1. The cell has 156 sites, on a lattice from r²SCAN in our DFT code, with one mean-value k-point, a cutoff of 410 eV, a finer grid for the density than usual and the PAW files As_GW, Ga_d_GW, Li_GW and N. The start is the lowest state of this charge in an earlier search of many sites, shapes and spins, in r²SCAN and HSE06. Its relaxation is in the meta-GGA r²SCAN, as a closed shell. That state's bonds, charges and core levels are used to choose at most three atoms, within 5.5 Å of the defect. On that structure, r²SCAN, the screened hybrid HSE06 and the GGA PBEsol give each one's binding energy as the difference of two total energies (ΔSCF), without and with a whole core hole. Its electron leaves the cell, the valence electrons relax, and the atoms and the other core electrons are held. The hole has no spin, and there is no spin–orbit coupling. Such an energy holds a constant of the PAW file, so only its shift is given, from a reference in the same supercell. Our own code aligns each cell with the perfect one by its far atoms' core levels, and takes out the potential of a charged defect's images, as Kumagai and Oba's point charges (Phys. Rev. B 89, 195205) in the crystal's calculated static permittivity. Bader charges are from critic2, with the smooth valence density summed in the whole density's basins, so they can differ from all-electron ones. The warm-ups start from neutral atoms' density, which in a charged cell draws a harmless warning from VASP's mixer (BRMIX).", "definitions": "A positive shift is to a higher binding energy. It's that between two peaks of one sample, with one Fermi level, in the limit of few defects. A defect that moves the Fermi level also moves all the peaks together, which isn't counted. A charged defect's own potential is counted, with no screening by free carriers or by a nearby defect of the other sign. The initial-state part is from the Kohn–Sham core level in the ground state, and the screening part is the rest, which is negative where the electrons screen the hole better than at the reference. The final state is the one that an SCF with a closed shell reached, and there are no satellites, widths or intensities. Few atoms lie beside a dilute defect, so a shift doesn't show that its peak could be seen. A small v is a vacancy.", "lab_check": "This method missed its lab check, whose mark was a mean miss of 25%. On 36 shifts of a host's atom with one or two known bonds changed, r²SCAN's mean miss was 0.63 eV, or 56% of the measured shifts' mean size (59% in HSE06 and 52% in PBEsol). Of the 34 that were measured at 0.3 eV or more, it gave 33 the right sign and 1 almost no shift, but it gave the smaller shift of Si–H in silicon the wrong sign. All are lines of O, C, Si, Ge or As, so no metal's line was checked, and none was measured at a lone defect in a bulk crystal. They are of the same bond at a surface, at an interface or in a film, where its strain, screening and charge differ. Our shift was too large in 13 of the 14 where our defect was charged (mostly O–H), and too small in 15 of the 22 where it was neutral. On 6 shifts between two forms of a guest, mostly in heavily doped or implanted samples, r²SCAN's mean miss was 2.55 eV (89%), with every sign right. Most of that miss is from two shifts in SiO₂ between forms of opposite charge, which it made about 2.5 times too large.", "known_error": "In our tests in r²SCAN, a cell about twice as large moved 35 shifts at 16 charged defects by a mean 0.02 eV (1.5% of their mean size) and at most 0.08, and 12 shifts at 6 neutral ones by a mean 0.04 eV (6%) and at most 0.15, at a deep defect in silicon. A cutoff of 600 eV with harder PAW files for the light elements moved 20 shifts by a mean 0.01 eV (0.7%). Like atoms' core levels in the perfect cells differ by up to 0.04 eV, and mostly by under 0.01, so a shift of under 0.1 eV means little. Searching 61 defects again, with three times the random moves, found a lower state at 7 of their 183 stable charges (4%).", "notes": ["This PAW file for As freezes the shallow 3d shell that holds the hole, which can put its shifts off, above all beside O or F. "], "lines": [{"line": "As 3d", "atom": "As1", "which": "the defect's own As", "neighbours_in_r²SCAN": "1 Li at 2.26 Å and 3 Ga at 2.26 Å", "Bader_charge_in_r²SCAN_e": -0.91, "against": "the line of As_Ga(+2) in the same crystal", "shift_eV": {"r²SCAN": -6.47, "HSE06": -6.57, "PBEsol": -6.03}, "agreement_between_methods": "The three methods agree on the sign. They span 0.54 eV, or 8% of their mean size.", "parts_in_r²SCAN_eV": {"initial_state": -6.53, "screening": 0.06}, "alignment_and_images_included_in_r²SCAN_eV": -1.35, "reference_sites_in_r²SCAN": [{"neighbours": "4 N at 1.83 to 1.84 Å", "Bader_charge_e": 2.1}]}, {"line": "Li 1s", "atom": "Li2", "which": "the defect's own Li", "neighbours_in_r²SCAN": "4 N at 2.00 to 2.59 Å, 1 As at 2.26 Å and 3 Ga at 2.73 Å", "Bader_charge_in_r²SCAN_e": 0.82, "against": "the line of Li_Ga(-2) in the same crystal", "shift_eV": {"r²SCAN": 0.19, "HSE06": 0.17, "PBEsol": 0.18}, "agreement_between_methods": "The three methods agree on the sign. They span 0.02 eV, or 11% of their mean size.", "parts_in_r²SCAN_eV": {"initial_state": 0.49, "screening": -0.3}, "alignment_and_images_included_in_r²SCAN_eV": 0.07, "reference_sites_in_r²SCAN": [{"neighbours": "4 N at 2.03 to 2.04 Å", "Bader_charge_e": 0.83}]}, {"line": "Ga 2p", "atom": "Ga7", "which": "the Ga whose bonds the defect changes most, or one of several such, which is on or near a site of its own, 2.3 Å from the nearest part of the defect", "neighbours_in_r²SCAN": "3 N at 1.96 Å and 1 As at 2.26 Å", "Bader_charge_in_r²SCAN_e": 1.34, "against": "the line of Ga in the perfect crystal", "shift_eV": {"r²SCAN": -1.03, "HSE06": -1.05, "PBEsol": -1.0}, "agreement_between_methods": "The three methods agree on the sign. They span 0.05 eV, or 5% of their mean size.", "parts_in_r²SCAN_eV": {"initial_state": -0.77, "screening": -0.26}, "alignment_and_images_included_in_r²SCAN_eV": -0.65, "reference_sites_in_r²SCAN": [{"neighbours": "4 N at 1.95 Å", "Bader_charge_e": 1.61}]}], "structure_in_r²SCAN": {"shape": "One As lies 0.34 Å from a 4-fold site of N, with 1 Li at 2.26 Å and 3 Ga at 2.26 Å. One Li lies 0.64 Å from a 4-fold site of Ga, with 4 N at 2.00 to 2.59 Å, 1 As at 2.26 Å and 3 Ga at 2.73 Å. Those two atoms are 2.26 Å apart.", "largest_force_eV_per_Å": 0.03, "triplet_above_the_closed_shell_at_this_structure_and_k_point_eV": 2.19, "nearest_and_most_shifted_atoms": {"columns": "atom, x, y and z (Å from the defect's middle), Bader charge (e), and initial-state shift (eV; As 3d, Ga 2p, Li 1s and N 1s) from its own site in the perfect crystal, or for one of the defect's own atoms from its reference", "rows": ["As1 0.000 -0.002 1.128 -0.91 -6.53", "Li2 0.000 0.002 -1.127 +0.82 +0.49", "N3 -1.736 0.996 -1.241 -1.65 -1.94", "N4 1.737 0.997 -1.237 -1.65 -1.95", "N5 0.000 -2.000 -1.240 -1.65 -1.94", "Ga6 1.741 0.996 2.164 +1.34 -0.78", "Ga7 -1.742 0.998 2.161 +1.34 -0.77", "Ga8 -0.002 -2.010 2.162 +1.34 -0.78", "N9 0.003 0.002 -3.718 -1.63 -0.68", "Ga10 1.627 0.938 -3.104 +1.60 -0.93", "Ga11 -1.628 0.933 -3.108 +1.60 -0.93", "Ga12 0.004 -1.875 -3.107 +1.60 -0.94", "Ga13 -1.593 2.715 -0.499 +1.61 -0.94", "Ga14 1.602 2.714 -0.494 +1.61 -0.94", "Ga15 -1.559 -2.736 -0.500 +1.61 -0.94", "Ga16 1.555 -2.742 -0.497 +1.62 -0.94"]}, "references": {"As_Ga(+2)": "One As lies on a 4-fold site of Ga, with 4 N at 1.83 to 1.84 Å.", "Li_Ga(-2)": "One Li lies on a 4-fold site of Ga, with 4 N at 2.03 to 2.04 Å."}, "primitive_cell_Å": ["3.1839 0.0000 0.0000", "-1.5920 2.7574 0.0000", "0.0000 0.0000 5.1846"], "supercell_matrix": [[3, -1, 1], [-2, -3, 2], [1, -2, -2]], "nearest_image_Å": 12.6}, "run_times": ["r²SCAN relaxation in VASP, with core levels and a triplet's single point, 3 runs (156 atoms): 820 to 1,367 s each on 16 vCPUs (AMD EPYC, Intel Xeon).", "r²SCAN relaxation of the perfect cell in VASP, with core levels (156 atoms): 701 s on 16 vCPUs (AMD EPYC).", "r²SCAN single point in VASP, and its Bader charges in critic2, 4 runs (156 atoms): 462 to 747 s each on 16 vCPUs (AMD EPYC, Intel Xeon).", "r²SCAN single points without a core hole and with each, in VASP, from a semilocal warm-up, 5 runs (156 atoms): 970 to 2,483 s each on 16 vCPUs (AMD EPYC).", "HSE06 single point without a core hole, in VASP, from a semilocal warm-up, 4 runs (156 atoms): 2,065 to 3,743 s each on 16 vCPUs (AMD EPYC).", "HSE06 single point with a core hole, in VASP, from a semilocal warm-up, 7 runs (156 atoms): 1,604 to 3,841 s each on 16 vCPUs (AMD EPYC, Intel Xeon).", "PBEsol single points without a core hole and with each, in VASP, from a semilocal warm-up, 5 runs (156 atoms): 443 to 1,034 s each on 16 vCPUs (AMD EPYC).", "PBEsol single point without a core hole, in VASP, from a semilocal warm-up (156 atoms): 181 s on 16 vCPUs (Intel Xeon)."]}